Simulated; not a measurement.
{"formula": "CsLiMoBr6", "space_group": "C2", "property": "magnetic ordering temperature, exchange couplings and magnons", "method": {"name": "r²SCAN+U+rVV10 (U = 2.7 eV on Mo) fit to collinear orders' energies, with a classical Monte Carlo", "program": "The DFT code and UppASD 6.0.2", "known_error": "On oxides and fluorides with a U it was mostly too low, and came within a quarter of the measured ordering temperature for 7 of 9 in our first test but only 1 of 11 in a second, where it gave 0.1 to 2 times the measured one, and it was far too high for a ferromagnetic iodide."}, "notes": ["These values belong to the calculated collinear order, which may well not be the real one, and another order would have others.", "The couplings are from the energies of collinear orders, with the relaxed crystal held. 12 runs were made, in cells of up to 36 atoms. The k-meshes have 18 to 45 points.", "The Curie–Weiss temperature is much rougher than an ordering temperature, and can have the wrong sign where couplings compete.", "A coupling's neighbours are the number of such pairs that an atom of its first site has, on average.", "With the same couplings, quantum spins S would have mean-field and Curie–Weiss temperatures (S + 1)/S times as large as these classical ones.", "With a U the couplings and magnons may still be too strong. Classical spins order too low, which can hide that in the temperature.", "The remaining notes are on the crystal's structure and ground state.", "r²SCAN+U+rVV10 can choose the wrong magnetic order, or give one to a crystal that really has none.", "With a U, an order of the d orbitals can distort a crystal far more than it really does."], "caution": "Some of these results are doubtful; see the notes after them.", "values": {"curie_temperature_K": 7.8, "mean_field_temperature_K": 19, "curie_weiss_temperature_K": 19, "model_keeps_the_order": true, "magnon_bandwidth_meV": 10, "mean_spins_with_what_they_induce_μB": {"Mo": 2.0}, "chief_couplings": [{"pair": "Mo–Mo", "distance_Å": 6.73, "neighbours": 4, "J_meV": 1.27}, {"pair": "Mo–Mo", "distance_Å": 6.81, "neighbours": 2, "J_meV": -0.08}]}, "structure": {"cell": {"a": 6.815, "b": 11.609, "c": 8.117, "beta": 91.17}, "sites": [["Cs", "2a", 0, 0, 0], ["Li", "2b", 0, 0.6744, 0.5], ["Mo", "2b", 0, 0.3313, 0.5], ["Br", "4c", 0.1402, 0.4952, 0.6792], ["Br", "4c", 0.1753, 0.1871, 0.6828], ["Br", "4c", 0.1965, 0.8232, 0.687]], "relaxed_in": "r²SCAN+U+rVV10 (U = 2.7 eV on Mo)", "starting_structure": "a calculated one from the Alexandria database"}, "ground_state": {"method": "r²SCAN+U+rVV10", "program": "dft", "energy_above_hull_meV_per_atom": 94, "magnetic_order": "ferromagnetic", "kind_of_order_is_decided_in_this_method": false}, "notes_on_the_results": {"notes": ["They are fitted to E = −Σ J e·e over pairs of unit vectors, so a positive J favours parallel spins. There are 3 couplings, out to 8.1 Å, which take in those of longer bonds. Of the couplings, 1 is too small to tell from none, and taken as none. The fit misses the energies by 0.02 meV per spin, where those energies span 5.1 meV per spin.", "All of one atom's couplings add up to: Mo +4.93 meV.", "In the model this order is stable against every small turn, so no spiral, canting or other order lies lower.", "In one direction its order has next to no stiffness, since its layers or chains are hardly coupled or since couplings cancel, and a lone layer or chain of such spins never quite orders. So the Monte Carlo's figure is only an estimate: the temperature at which the order spreads across the finite sample that was simulated, or across one of its layers. Whether and where the real crystal orders would depend on its anisotropy and on quantum fluctuations, which are left out.", "The magnons are from linear spin-wave theory without anisotropy, and some spins twist almost freely, at least in one direction, so no stiffness is given for the long waves.", "The remaining notes are on the crystal's structure and ground state.", "The crystal's relaxation began in space group P312 with 9 atoms in the primitive cell, and didn't keep that symmetry.", "The magnetic order is undecided, since the lowest states are too close to rank with confidence.", "The gap depends on the order: in r²SCAN+U+rVV10 and on the same k-points, another state, with opposed spins and no net moment, has a gap that is 0.08 eV wider.", "The gap in r²SCAN+U+rVV10 may be too narrow, but a U on Mo or W can also open a gap in a crystal that is really a metal."]}, "run_times": {"this_property": ["r²SCAN+U+rVV10 single point, 12 runs (spin-polarised): from 19 s (18 atoms, 36 k-points) to 76 s (36 atoms, 18 k-points) on 16 vCPUs (Intel Xeon), summing to 7.0 min.", "UppASD, classical Heisenberg Monte Carlo temperature scan with the model's ground state and spin waves (1 spin and 3 couplings per cell, supercells of some thousands of spins): 37 s on 16 vCPUs (AMD EPYC).", "Together these used 2.0 vCPU-hours."]}}